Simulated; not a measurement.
{"formula": "Co3Sn2S2", "space_group": "R-3m", "property": "sound speeds, the Debye temperature, and rough estimates of the thermal conductivity", "method": {"name": "Christoffel's equation for sound, starting from the crystal as relaxed in r²SCAN+rVV10", "program": "dft", "run_in": "r²SCAN+rVV10", "by_quantity": ["Debye temperature, longitudinal speed of sound, transverse speed of sound: r²SCAN+rVV10, from the elastic constants"], "in_general": "The elastic constants, from strained cells in the ground state's own method, give the speeds and the Debye temperature. Cahill's model gives the conductivity of a glass, and Slack's formula a rough one for the crystal, with no scattering calculated and the anharmonicity guessed from Poisson's ratio. In our test on 51 measured crystals, with r²SCAN's elastic constants, Slack's was typically off by a factor of 2.6, either way. The ground state's own program gives the stresses. Our own scripts fit the elastic constants to them, and apply the published formulas.", "caveats": ["The ground state's runs didn't search the filling of the open d or f shell, so a state of lower energy, perhaps with a gap, may have been missed."]}, "values": {"longitudinal_sound_speed_of_a_polycrystal_in_km/s": 5.28, "shear_sound_speed_of_a_polycrystal_in_km/s": 2.99, "Debye_mean_of_the_sound_speeds_in_km/s": 3.31, "highest_sound_speed_in_any_direction_in_km/s": 5.68, "lowest_sound_speed_in_any_direction_in_km/s": 2.65, "acoustic_impedance_of_a_polycrystal_in_MRayl": 39.4, "Debye_temperature_from_the_elastic_constants_in_K": 398, "least_lattice_thermal_conductivity_at_300_K_by_Cahill's_model_in_W/(m_K)": 0.91, "lattice_thermal_conductivity_at_300_K_by_Slack's_formula_in_W/(m_K)": null}, "structure": {"cell": {"a": 5.334, "c": 12.967}, "sites": [["Co", "9d", 0.5, 0, 0.5], ["Sn", "3a", 0, 0, 0], ["Sn", "3b", 0, 0, 0.5], ["S", "6c", 0, 0, 0.2812]], "relaxed_in": "r²SCAN+rVV10", "starting_structure": "a measured one from the Crystallography Open Database"}, "notes_on_the_results": {"notes": ["Sound, from the elastic constants by the DFT code's r²SCAN+rVV10: in a polycrystal 5.28 km/s lengthwise and 2.99 in shear, from a bulk modulus of 119 GPa, a shear modulus of 66.6 GPa and a density of 7.46 g/cm³. Its acoustic impedance is 39.4 MRayl.", "The three waves' speeds in km/s are 5.09, 3.23 and 2.65 along a; 5.68, 3.17 and 3.17 along c. Over all directions they range from 2.65 to 5.68.", "Debye temperature: 398 K, from a mean speed of 3.31 km/s, which is over the single crystal's directions and weights the slowest waves most.", "Cahill's model gives 0.91 W/(m K) at 300 K for the conductivity that its lattice would have as a glass, which is roughly the least that it could have.", "In r²SCAN+rVV10 it is a metal, whose electrons carry and scatter heat, so Slack's estimate is left out."]}, "run_times": {"this_calculation": ["r²SCAN+rVV10 relaxation in a fixed cell for the elastic constants, 5 runs (7 atoms, 13×13×13 k-mesh, spin-polarised): from 88 s (1 step) to 5.7 min (3 steps) on 16 vCPUs, summing to 20 min."]}}